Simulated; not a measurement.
{"formula": "CsLiPuCl4", "space_group": "P2_1/m", "property": "band gap", "method": {"name": "HSE06, without phonons or spin–orbit coupling", "program": "dft", "known_error": "We have no test on such magnets, and in our tests on four magnetic dioxides of actinides HSE06 missed the measured gap by 0.3 eV on average."}, "notes": ["Spin–orbit coupling, which is left out, splits a partly filled f shell, and may change this gap markedly.", "Coordinates of k are in the reciprocal axes of the conventional cell.", "The remaining notes are on the crystal's structure and ground state.", "A partly filled 5f shell has several states in r²SCAN, and a calculation can end in one that is up to 0.1 eV per atom above the lowest, with another gap and another ranking of the magnetic orders. In our tests, r²SCAN put plutonium's dihalides, Pu₂Cl₅ and Pu₂Br₅ 50 to 150 meV per atom below mixtures of the metal and the trihalide. That is doubtful, since a study of the phase diagram of Pu and PuCl₃ found no lower chloride (Los Alamos report LADC-5728).", "r²SCAN puts the filled 5f levels of plutonium too high and the empty ones too low, so the real gap may be much wider than r²SCAN's, as it was by 1.5 to 2 eV in our tests of three dioxides.", "r²SCAN+rVV10 can choose the wrong magnetic order, or give one to a crystal that really has none."], "caution": "The crystal's structure or ground state is in some doubt; see the notes after the results.", "structure": {"cell": {"a": 6.078, "b": 6.834, "c": 9.924, "beta": 116.05}, "sites": [["Cs", "2e", 0.185, 0.25, 0.4238], ["Li", "2e", 0.686, 0.25, 0.8003], ["Pu", "2e", 0.3262, 0.25, 0.9657], ["Cl", "2e", 0.888, 0.25, 0.6627], ["Cl", "2e", 0.919, 0.25, 0.0521], ["Cl", "4f", 0.4326, 0.5102, 0.7708]], "relaxed_in": "r²SCAN+rVV10", "starting_structure": "a calculated one from the Alexandria database"}, "values": {"band_gap_eV": 1.3, "gap_type": "direct", "valence_top_at": "Γ", "conduction_bottom_at": "Γ", "least_direct_gap_eV": 1.3, "band_gap_with_spin_orbit_eV": null}, "ground_state": {"method": "r²SCAN+rVV10", "program": "dft", "energy_above_hull_meV_per_atom": 28, "band_gap_eV": 0.49, "band_gap_with_spin_orbit_eV": 0.39, "magnetic_order": "ferromagnetic", "kind_of_order_is_decided_in_this_method": false}, "notes_on_the_results": {"notes": ["Both edges belong to the majority spin.", "The valence bands are as high at the zone-boundary point k = (0.5, 0, 0), to within 0.01 eV.", "HSE06 with spin–orbit coupling isn't set up here for magnets. The change that the coupling makes in r²SCAN+rVV10 would leave a gap of 1.20 eV, but what it does to this partly filled shell there needn't hold in HSE06.", "The remaining notes are on the crystal's structure and ground state.", "The ground state's moments on plutonium are the spins alone, without the orbital moments that spin–orbit coupling brings. The real moments on plutonium, and their order, may be quite different, or they may vanish.", "The magnetic order is undecided, since the lowest states are too close to rank with confidence."]}, "run_times": {"this_property": ["HSE06 single point with band energies, 2 runs (14 atoms, 24 k-points, bands at 5 k-points, spin-polarised): 15 to 38 min each on 16 vCPUs (Intel Xeon).", "PBEsol+U single point, 3 runs (14 atoms, 12 k-points, spin-polarised): 17 s to 2.8 min each on 4 vCPUs (Intel Xeon), summing to 3.7 min.", "PBEsol+U search for the lowest filling of the orbitals (14 atoms, 12 k-points, spin-polarised, light settings): 3.2 min on 4 vCPUs (Intel Xeon).", "Together these used 15 vCPU-hours."]}}